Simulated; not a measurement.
{"formula": "Ba2Mg2GeSi", "space_group": "P-6m2", "property": "Bader charges", "method": {"name": "r²SCAN, with Bader's analysis of the density", "program": "our DFT code", "known_error": "In our tests on over 100 crystals, our DFT code's and VASP's mean charges of an element differed by 0.01 e in the median, and by about 0.3 e at most, in perchlorates, where our DFT code's match a calculation with all the electrons."}, "notes": ["A Bader charge is not an oxidation state: in a salt it's usually smaller, and in an alloy it also counts how the atoms share the space.", "Our own script averages the atoms' charges, and gives any maximum of the density on a bond between two like atoms of a non-metal or metalloid to those atoms."], "caution": "The crystal's structure or ground state is in some doubt; see the notes after the results.", "values": {"mean_charges_e": {"Ba": 1.22, "Mg": 1.35, "Ge": -2.55, "Si": -2.58}, "mean_basin_volumes_Å3": {"Ba": 30.5, "Mg": 10.5, "Ge": 51.3, "Si": 51.3}}, "structure": {"cell": {"a": 4.712, "c": 9.593}, "sites": [["Ba", "2g", 0, 0, 0.2493], ["Mg", "1c", "1/3", "2/3", 0], ["Mg", "1f", "2/3", "1/3", 0.5], ["Ge", "1d", "1/3", "2/3", 0.5], ["Si", "1e", "2/3", "1/3", 0]], "relaxed_in": "r²SCAN", "starting_structure": "a calculated one from the Open Quantum Materials Database"}, "ground_state": {"method": "r²SCAN", "program": "our DFT code", "energy_above_hull_meV_per_atom": 91, "magnetic_order": "none"}, "notes_on_the_results": {"notes": ["The remaining notes are on the crystal's structure and ground state.", "Another structure of this formula, one from OQMD in space group P4mm, lies 91 meV per atom below the crystal.", "In r²SCAN, a gap as narrow as this crystal's is often half the real one, or less."]}, "run_times": {"this_property": ["Our DFT code, r²SCAN single point with Bader charges (6 atoms, 256 k-points): 11 s on 4 vCPUs (Intel Xeon)."]}}